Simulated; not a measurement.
{"material": "amorphous SiO₂/largely crystalline HfO₂ with an oxide layer of 50% Al and 50% In", "family": "dipole layers between amorphous silica and largely crystalline hafnia", "design": {"dopant": "Al", "codopant": "In", "share": 50}, "added_cations_1e14_per_cm2": {"Al": 3.63, "In": 3.63}, "method": "Learned potentials made this structure. NEP89 quenched the two films, and PET-MAD relaxed them, and then, with every mass set to 25 u, melted the middle of the stack at 5000 K, held it at 3200 K for 4.5 ps, cooled it to 1400 K in 9 ps and then to 100 K, and relaxed it. r²SCAN at 500 eV (PAW, Γ point, dipole correction) then relaxed it for up to 12 steps, towards 0.12 eV/Å. Atoms tagged 0 stayed where the potentials put them, and those tagged 2 moved as one body. The undoped stacks' and crystalline oxides' values were calculated beforehand in the DFT code, with the same PAW files. A threshold shift is the vacuum step of a blank, which is the same stack with a layer of HfO₂, less this stack's.", "check_against_measurements": "This method missed its check: for six elements, differences between mean shifts were 0.32 V off, where 0.25 was allowed and predicting no change gives 0.44. That supports a large change's direction, and not its size. The other quantities are unchecked. Measured with Al alone, in other stacks: +40 mV for each 10¹⁴/cm² (Suarez-Segovia et al., IEEE Electron Device Letters), and +0.12 V for 0.56 nm of its oxide (Zheng et al., IEEE Transactions on Electron Devices, 2022). No measured shift was compared for In.", "limits": "There is no silicon channel, gate metal or fixed charge, and the layer was put at the interface by hand. The potentials have no explicit long-range electrostatics. PET-MAD's energies favour large dipoles more than r²SCAN's do, so it probably exaggerates differences between layers. The slab's free faces can set its gap. The melt's height is fixed by an assumed volume for each oxide, which the added thickness mostly repeats.", "note": "This is one small glass. Its step scatters from glass to glass by 0.6 to 1.2 V, depending on the layer, so only the mean of many is a prediction. A state's shares are as the DFT code divides it among the atoms, and another division would give other shares.", "zero_of_the_shifts": "The blank only adds HfO₂ to HfO₂, which should shift nothing, yet its vacuum step lies 0.26 ± 0.05 V from that of the stack with no layer, for an unknown cause. So the zero of these shifts is unsure by about that much, and those from the blank were mostly more negative than the measured ones.", "threshold_shift_of_all_cells_V": {"mean": 0.037, "standard_error": 0.075, "cells": 128, "mean_from_the_stack_with_no_layer": 0.302}, "r2SCAN": {"vacuum_step_hafnia_less_silica_eV": -1.609, "slab_gap_eV": 2.959, "highest_filled_state_shares": {"O": 0.95, "Si": 0.0, "Hf": 0.05, "Al": 0.0, "In": 0.0}, "lowest_empty_state_shares": {"O": 0.49, "Si": 0.05, "Hf": 0.02, "Al": 0.01, "In": 0.43}, "threshold_shift_V": -0.297, "largest_force_left_eV_per_angstrom": 0.096, "dopants": {"Al": {"effective_coordination_number": 3.91, "oxygen_bond_angstrom": 1.755, "share_of_its_oxygens_on_Si": 0.33, "share_of_its_oxygens_on_Hf": 0.67}, "In": {"effective_coordination_number": 3.98, "oxygen_bond_angstrom": 2.089, "share_of_its_oxygens_on_Si": 0.47, "share_of_its_oxygens_on_Hf": 0.6}}, "Si_O_Si_bridges": 41, "oxygens_on_one_Si": 14, "O_O_bonds": 0}, "structure_from_the_learned_potentials": {"cell_angstrom": [10.5, 10.5, 29.0], "elements": "O O O O O Si O Si O O O O Si O Si O Si O Si O O O O Si O Si Si Si O Si O O O Si O Si Si O Si Si O O Si O O Si O Si O O O O O O O Si Si O O O O Si O O O O O O Si O O Si O Hf O O O O Hf Hf O O Hf O O Hf O O Hf O Hf O O O O O Hf O Hf O O O O O O O Hf O O O Hf Hf Hf O O Hf O Hf Hf O O O Hf Hf Hf O O O O O O Hf Hf Hf O O Hf O O O O O O Hf O Al O O O In In In O In O Al Al O Al O O O O O", "tags": "00010111010101100110000000010110111000000010110111001100010111111011110112222121121122112121222212112222122121122112121222111122211211121111121211111111111111111111", "positions_angstrom": [[1.98, 3.914, 8.025], [7.871, 2.614, 8.143], [5.545, 5.747, 6.647], [5.298, 8.226, 10.594], [4.013, 0.08, 6.067], [1.083, 1.296, 12.15], [3.848, 4.939, 10.73], [10.34, 5.533, 11.496], [9.98, 6.447, 5.265], [4.317, 8.131, 15.129], [4.756, 4.007, 8.414], [2.732, 7.882, 12.406], [0.583, 4.335, 8.754], [7.299, 9.631, 9.57], [2.801, 9.529, 12.174], [0.914, 9.46, 9.004], [7.845, 2.907, 6.528], [2.051, 2.388, 12.806], [1.999, 0.051, 9.589], [8.814, 4.104, 6.007], [8.344, 1.584, 5.692], [6.611, 7.559, 8.324], [1.002, 4.284, 5.611], [5.262, 9.753, 6.683], [1.362, 9.98, 6.491], [8.335, 0.04, 6.215], [10.143, 5.045, 6.106], [7.879, 10.463, 10.813], [5.351, 8.254, 6.059], [6.256, 2.131, 12.059], [10.068, 1.558, 12.529], [2.798, 0.661, 8.318], [9.994, 4.439, 12.677], [4.973, 9.292, 14.237], [1.472, 10.267, 12.687], [9.176, 7.733, 5.904], [5.084, 4.227, 6.845], [10.095, 8.07, 7.2], [2.203, 3.553, 6.437], [0.196, 9.522, 7.556], [6.27, 3.27, 6.277], [4.989, 9.603, 8.27], [5.004, 1.734, 14.695], [9.394, 0.018, 7.47], [8.786, 1.146, 10.166], [5.12, 4.256, 9.98], [2.123, 1.965, 6.132], [1.689, 6.972, 13.42], [8.578, 9.498, 11.878], [6.338, 5.373, 10.196], [6.756, 10.362, 6.554], [8.835, 9.25, 5.286], [0.499, 6.738, 12.343], [4.059, 9.918, 13.052], [10.26, 2.956, 8.927], [2.582, 0.539, 6.719], [6.294, 7.138, 6.777], [2.989, 9.722, 10.586], [7.734, 7.048, 6.096], [5.046, 2.004, 13.128], [8.285, 3.704, 10.55], [7.686, 5.156, 11.09], [7.311, 5.439, 12.665], [2.654, 5.686, 13.521], [1.35, 1.201, 10.527], [10.331, 5.324, 7.708], [5.618, 2.951, 10.794], [0.749, 5.01, 10.24], [8.788, 2.582, 9.464], [3.768, 2.654, 15.241], [3.7, 4.014, 6.029], [6.002, 8.748, 9.245], [6.236, 2.46, 15.541], [1.782, 7.333, 22.207], [5.279, 0.65, 23.735], [0.031, 0.964, 21.908], [5.278, 3.457, 23.673], [1.284, 4.411, 15.888], [8.782, 2.083, 22.202], [5.006, 7.158, 16.709], [8.745, 7.358, 20.024], [1.779, 0.651, 23.73], [3.512, 2.091, 19.481], [6.377, 10.355, 18.934], [5.283, 8.71, 23.681], [5.282, 7.334, 22.212], [8.839, 9.826, 19.459], [0.828, 5.245, 18.799], [3.532, 9.999, 23.306], [5.105, 0.173, 15.172], [0.033, 10.001, 23.305], [9.021, 5.246, 16.126], [3.531, 0.965, 21.915], [8.782, 5.898, 23.732], [5.277, 5.897, 23.735], [7.035, 8.742, 21.73], [10.496, 3.683, 19.618], [0.031, 6.217, 21.913], [9.696, 0.809, 18.441], [5.261, 7.733, 20.115], [1.78, 5.897, 23.728], [3.531, 6.218, 21.912], [1.778, 3.458, 23.668], [7.031, 6.218, 21.92], [0.759, 10.109, 18.673], [3.525, 3.487, 21.718], [0.029, 4.746, 23.297], [6.837, 7.452, 17.889], [0.031, 8.738, 21.727], [6.338, 4.219, 18.038], [2.317, 5.306, 17.508], [3.527, 4.747, 23.299], [5.28, 2.083, 22.206], [9.526, 0.065, 16.509], [1.758, 7.72, 20.084], [7.033, 10.0, 23.311], [4.054, 5.289, 16.268], [1.78, 2.082, 22.199], [8.111, 1.452, 15.736], [1.784, 8.708, 23.676], [8.78, 3.459, 23.671], [0.026, 3.488, 21.714], [7.96, 6.049, 14.487], [4.921, 3.575, 16.871], [10.461, 8.493, 19.502], [1.594, 2.328, 20.042], [7.029, 3.492, 21.72], [7.031, 0.968, 21.921], [8.783, 8.71, 23.684], [8.961, 6.127, 10.839], [7.877, 0.143, 14.408], [7.029, 4.748, 23.304], [7.209, 2.981, 19.342], [3.528, 8.482, 19.485], [9.011, 2.108, 20.037], [8.786, 0.651, 23.732], [7.066, 8.675, 19.573], [3.587, 0.055, 19.335], [3.338, 6.901, 18.078], [9.371, 2.848, 14.953], [8.632, 4.523, 19.307], [3.54, 8.741, 21.725], [1.21, 7.719, 14.754], [8.782, 7.337, 22.212], [6.589, 0.659, 11.524], [7.905, 9.215, 13.435], [6.429, 6.234, 15.518], [6.27, 8.646, 13.562], [3.319, 3.786, 18.28], [4.225, 6.766, 11.335], [10.165, 8.635, 15.824], [2.371, 3.792, 14.166], [7.5, 2.74, 12.88], [8.475, 6.17, 18.058], [10.344, 2.808, 17.707], [10.148, 3.849, 16.242], [4.922, 0.062, 18.067], [8.746, 7.906, 14.411], [9.214, 2.911, 13.093], [7.828, 1.789, 17.747], [4.521, 8.95, 17.627], [4.527, 1.705, 17.653], [5.389, 2.347, 20.112], [10.05, 7.636, 17.635]]}, "structure_after_r2SCAN": {"cell_angstrom": [10.5, 10.5, 29.0], "elements": "O O O O O Si O Si O O O O Si O Si O Si O Si O O O O Si O Si Si Si O Si O O O Si O Si Si O Si Si O O Si O O Si O Si O O O O O O O Si Si O O O O Si O O O O O O Si O O Si O Hf O O O O Hf Hf O O Hf O O Hf O O Hf O Hf O O O O O Hf O Hf O O O O O O O Hf O O O Hf Hf Hf O O Hf O Hf Hf O O O Hf Hf Hf O O O O O O Hf Hf Hf O O Hf O O O O O O Hf O Al O O O In In In O In O Al Al O Al O O O O O", "tags": "00010111010101100110000000010110111000000010110111001100010111111011110112222121121122112121222212112222122121122112121222111122211211121111121211111111111111111111", "positions_angstrom": [[1.98, 3.914, 8.025], [7.871, 2.614, 8.143], [5.545, 5.747, 6.647], [5.23, 8.102, 10.553], [4.013, 0.08, 6.067], [1.2, 1.489, 12.047], [4.11, 4.95, 10.844], [10.347, 5.573, 11.462], [9.98, 6.447, 5.265], [4.45, 7.968, 14.823], [4.756, 4.007, 8.414], [2.722, 8.04, 12.325], [0.583, 4.335, 8.754], [7.249, 9.601, 9.571], [2.914, 9.654, 12.1], [0.914, 9.46, 9.004], [7.845, 2.907, 6.528], [2.022, 2.763, 12.551], [1.989, 0.069, 9.559], [8.814, 4.104, 6.007], [8.344, 1.584, 5.692], [6.611, 7.559, 8.324], [1.002, 4.284, 5.611], [5.262, 9.753, 6.683], [1.362, 9.98, 6.491], [8.335, 0.04, 6.215], [10.143, 5.045, 6.106], [7.947, 10.413, 10.747], [5.351, 8.254, 6.059], [6.339, 2.11, 11.989], [10.158, 1.643, 12.386], [2.798, 0.661, 8.318], [9.816, 4.616, 12.73], [5.124, 9.191, 14.032], [1.744, 10.566, 12.721], [9.176, 7.733, 5.904], [5.084, 4.227, 6.845], [10.095, 8.07, 7.2], [2.203, 3.553, 6.437], [0.196, 9.522, 7.556], [6.27, 3.27, 6.277], [4.989, 9.603, 8.27], [5.042, 1.605, 14.537], [9.394, 0.018, 7.47], [8.818, 1.102, 10.088], [5.242, 4.254, 9.932], [2.123, 1.965, 6.132], [1.806, 7.062, 13.301], [8.735, 9.44, 11.743], [6.53, 5.278, 9.88], [6.756, 10.362, 6.554], [8.835, 9.25, 5.286], [0.594, 6.722, 12.291], [4.275, 9.9, 12.863], [10.26, 2.956, 8.927], [2.582, 0.539, 6.719], [6.294, 7.138, 6.777], [3.036, 9.812, 10.522], [7.734, 7.048, 6.096], [5.067, 1.966, 12.985], [8.414, 3.664, 10.603], [7.74, 5.157, 10.927], [7.175, 5.474, 12.432], [2.914, 5.848, 13.323], [1.37, 1.259, 10.444], [10.331, 5.324, 7.708], [5.787, 2.916, 10.693], [0.756, 4.963, 10.261], [8.807, 2.556, 9.443], [3.783, 2.484, 15.082], [3.7, 4.014, 6.029], [5.953, 8.705, 9.257], [6.288, 2.338, 15.35], [1.918, 7.232, 21.9], [5.416, 0.549, 23.427], [0.168, 0.862, 21.601], [5.415, 3.356, 23.365], [1.413, 4.404, 15.64], [8.919, 1.982, 21.894], [5.151, 6.997, 16.427], [8.865, 7.265, 19.724], [1.916, 0.549, 23.422], [3.642, 1.925, 19.199], [6.526, 10.192, 18.431], [5.419, 8.609, 23.373], [5.419, 7.233, 21.904], [8.984, 9.757, 19.212], [0.938, 5.195, 18.534], [3.669, 9.898, 22.999], [5.215, 0.04, 15.027], [0.17, 9.9, 22.997], [9.153, 5.138, 15.882], [3.667, 0.864, 21.607], [8.918, 5.797, 23.424], [5.413, 5.796, 23.427], [7.172, 8.641, 21.422], [10.636, 3.607, 19.335], [0.168, 6.116, 21.605], [9.858, 0.729, 18.188], [5.421, 7.656, 19.816], [1.916, 5.796, 23.42], [3.667, 6.116, 21.604], [1.914, 3.356, 23.36], [7.167, 6.117, 21.612], [0.904, 10.001, 18.368], [3.661, 3.386, 21.41], [0.165, 4.645, 22.989], [6.949, 7.354, 17.582], [0.167, 8.636, 21.419], [6.437, 4.16, 17.8], [2.452, 5.185, 17.294], [3.664, 4.646, 22.991], [5.416, 1.982, 21.898], [9.645, 0.03, 16.275], [1.894, 7.614, 19.768], [7.169, 9.899, 23.003], [4.132, 5.119, 15.915], [1.916, 1.981, 21.891], [8.196, 1.386, 15.5], [1.921, 8.607, 23.368], [8.916, 3.358, 23.363], [0.163, 3.387, 21.406], [8.113, 5.91, 14.21], [5.033, 3.465, 16.655], [10.592, 8.401, 19.21], [1.715, 2.21, 19.736], [7.166, 3.39, 21.412], [7.168, 0.867, 21.613], [8.919, 8.608, 23.376], [9.004, 6.163, 10.75], [7.951, -0.024, 14.281], [7.166, 4.647, 22.996], [7.344, 2.92, 19.08], [3.675, 8.352, 19.182], [9.149, 2.037, 19.758], [8.922, 0.55, 23.424], [7.21, 8.596, 19.255], [3.765, -0.097, 19.038], [3.591, 6.681, 17.858], [9.489, 2.755, 14.775], [8.776, 4.441, 19.032], [3.676, 8.64, 21.417], [1.336, 7.722, 14.672], [8.919, 7.235, 21.905], [6.724, 0.62, 11.559], [8.024, 9.091, 13.264], [6.571, 6.054, 15.255], [6.391, 8.514, 13.324], [3.45, 3.669, 18.041], [4.429, 6.705, 11.718], [10.24, 8.621, 15.613], [2.696, 3.914, 14.021], [7.533, 2.722, 12.9], [8.585, 6.066, 17.764], [10.536, 2.731, 17.449], [10.305, 3.766, 15.996], [5.015, -0.089, 17.669], [8.856, 7.779, 14.214], [9.252, 2.946, 12.953], [7.983, 1.764, 17.491], [4.56, 8.795, 17.277], [4.611, 1.578, 17.373], [5.527, 2.218, 19.807], [10.118, 7.563, 17.372]]}, "run_times": ["melt and quench of 2 cells with the learned potential PET-MAD, 64 runs (164 atoms): 1,983 to 5,738 s each on 4 vCPUs (AMD EPYC, Intel Xeon).", "r²SCAN relaxation, 128 runs (164 atoms): 97 to 1,461 s each on 16 vCPUs (AMD EPYC, Intel Xeon).", "HSE06 single point, 4 runs (164 atoms): 412 to 609 s each on 16 vCPUs (AMD EPYC)."]}